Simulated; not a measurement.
{"formula": "Sr3Rh4As4", "space_group": "I-43m", "property": "optical response and colour of a metal", "method": {"name": "r²SCAN", "program": "dft", "known_error": "In our tests on 21 metals, its reflectance near 633 nm missed the measured one by 4 percentage points in the median, but by 19 to 28 in copper, TiN and AuAl₂, and in an earlier test by 38 in VN."}, "notes": ["The spectrum is that of independent particles, without local fields or spin–orbit coupling. The free electrons' damping isn't calculated, but taken as 0.1 eV. The transitions between bands are smeared by 0.1 eV, and their lifetimes, which would smooth peaks and dips, are left out.", "A reflectance is a flat surface's at normal incidence, and the colour is that of its mirror reflection in daylight. They and ε are means over polarisations. The film is free-standing and has that mean ε, and the sunlight is AM1.5G. The sphere is far smaller than the wavelength, and a value for a range is a mean over photon energy.", "The lowest plasmon is taken as the first energy at which ε₁ rises through zero with an ε₂ under 2, or under 5 if that zero is sharp. The strongest peak of energy loss can lie far higher. Over 8 eV ε₁ often grazes zero, so the plasmon can be many eV wide, and another zero could have counted. Its energy hasn't been tested against measurement."], "structure": {"cell": {"a": 7.72}, "sites": [["Sr", "6b", 0, 0.5, 0.5], ["Rh", "8c", 0.142, 0.142, 0.142], ["As", "8c", 0.3193, 0.3193, 0.3193]], "relaxed_in": "r²SCAN", "starting_structure": "a calculated one from the Alexandria database"}, "values": {"unscreened_plasma_energy_of_free_electrons_eV": 2.48, "lowest_plasmon_eV": 11.67, "interband_onset_eV": null, "reflectance_percent": {"450 nm": 39, "550 nm": 44, "633 nm": 50, "650 nm": 51}, "permittivity_at_633_nm": {"ε1": -1.3, "ε2": 15}, "interband_ε2": {"0.5 eV": 48, "0.75 eV": 24, "1 eV": 21, "1.25 eV": 18, "1.5 eV": 22, "2 eV": 14, "3 eV": 9.1, "5 eV": 6.8}, "plasmonic_quality_−ε1/ε2_at_633_nm": 0.09, "colour_CIELAB": {"L*": 73, "a*": 2, "b*": 6, "C*": 6}, "sunlight_absorbed_by_an_opaque_piece_percent": 50, "daylight_through_a_10_nm_film_percent": 36, "absorption_of_a_small_sphere_in_water_um2_per_um3": {"400 to 700 nm": 21, "700 to 1350 nm": 6.6}, "mean_interband_ε2_from_800_to_2500_nm": 24}, "ground_state": {"method": "r²SCAN", "program": "dft", "energy_above_hull_meV_per_atom": 80, "magnetic_order": "none"}, "notes_on_the_results": {"notes": ["The mean ε₁ first rises through zero at 0.79 eV, but with an ε₂ of 26 that is too damped to count as a plasmon. The lowest zero that is sharp, or has little loss, is the plasmon at 11.67 eV.", "Up to 8 eV, the mean ε₂ of the transitions between bands has a local peak of 7.0 at 5.0 eV. It is already over 1 at 0.3 eV, the lowest energy that is looked at, so no onset is given. A clear window, in which it stays under 1 just above the plasmon, is looked for only where the plasmon lies under 5 eV.", "Between 0.5 and 5 eV, a small sphere of it in water absorbs with its most prominent peak at 3.80 eV, where its cross-section for each volume is 52 μm² per μm³ and ε is 0.08 + 5.5i. The sphere's plasmon needs ε₁ near −3.5 and a small ε₂."]}, "run_times": {"this_property": ["r²SCAN single point with independent-particle optics (11 atoms, 7×7×7 k-mesh, 182 bands, k·p interpolation between the k-points): 1.8 min on 4 vCPUs (Intel Xeon)."]}}